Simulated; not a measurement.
{"formula": "NbAu2", "space_group": "P6/mmm", "property": "relaxed structure and ground state", "method": {"name": "optB88-vdW", "program": "VASP 6.6.1", "in_general": "The crystal is relaxed with density functional theory in VASP, a plane-wave PAW code, using optB88-vdW, a nonlocal van der Waals functional, with spin. DFT starts from a learned potential's guess (PET-MAD or PET-OMat) where that lies near the starting structure, and from the starting structure too where the guess goes far. A few collinear magnetic orders are tried wherever a moment survives, and the relaxation keeps the starting symmetry unless such an order lowers it. All this is at 0 K, for perfectly ordered crystals, without zero-point energy, spin–orbit coupling or a Hubbard U. VASP gives the energies, forces and stresses, and our own optimiser moves the atoms and the cell, with the stress corrected for the finite cutoff."}, "values": {"volume_Å3_per_atom": 17.55, "density_g_per_cm3": 15.35, "formation_energy_eV_per_atom": -0.153, "band_gap_eV": 0.0, "magnetic_order": "none"}, "structure": {"cell": {"a": 4.691, "c": 2.763}, "sites": [["Nb", "1a", 0, 0, 0], ["Au", "2d", "1/3", "2/3", 0.5]], "relaxed_in": "optB88-vdW", "starting_structure": "a measured one from the Crystallography Open Database", "before_relaxation": {"space_group": "P6/mmm", "cell": {"a": 4.61, "c": 2.72}, "sites": [["Nb", "1a", 0, 0, 0], ["Au", "2d", "1/3", "2/3", 0.5]]}}, "measured": ["Measured at an unlisted temperature: a = 4.610 Å and c = 2.720 Å (Naturwissenschaften 47, 512, 1960; COD 1510446). The relaxed volume is 5.2% larger."], "notes_on_the_results": {"notes": ["Relaxed NbAu₂: space group P6/mmm, 3 atoms in the primitive cell, 17.55 Å³ per atom, 15.35 g/cm³", "Neighbours: Nb has 2 Nb at 2.76 Å (180° apart) and 12 Au at 3.04 Å. Au has 5 Au (3 at 2.71 and 2 at 2.76 Å) and 6 Nb at 3.04 Å.", "Formation energy: −0.153 eV per atom, from bcc Nb (space group Im-3m) and fcc Au (space group Fm-3m).", "Magnetism: no moments. No lower state came from starting with parallel spins.", "Band gap (optB88-vdW): none, so it is a metal. The density of states at the Fermi level, averaged over about 0.1 eV, is 0.30 per eV per atom."]}, "run_times": {"this_calculation": ["VASP, optB88-vdW single point, 3 runs (3 atoms, light settings): from 16 s (588 k-points) to 31 s (112 k-points, spin-polarised) on 16 vCPUs, summing to 71 s.", "The learned potential PET-OMat, finite-difference Hessian to precondition DFT's relaxation, 2 runs (3 atoms): 8 to 10 s each on 4 vCPUs (AMD EPYC).", "VASP, optB88-vdW relaxation, 2 runs (3 atoms): 82 s (539 k-points, 4 steps) and 3.4 min (2,736 k-points, 3 steps) on 16 vCPUs.", "VASP, optB88-vdW single point with band energies (3 atoms, 1,134 k-points, bands at 184 k-points): 55 s on 16 vCPUs (AMD EPYC).", "Together these used 1.8 vCPU-hours."]}}